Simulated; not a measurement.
{"formula": "Zr2CAs", "space_group": "P6_3/mmc", "property": "relaxed structure and formation energy", "method": {"name": "r²SCAN", "program": "dft", "known_error": "On compounds other than oxides and halides in our tests, it missed measured formation enthalpies by 0.06 eV per atom and volumes by 1.6% on average. Its competing phases and elements may have used any of our builds. Put on one zero, their energies agreed within 0.13 meV per atom in nine of ten, but about one magnetic run in fifty ended in another state."}, "notes": ["A learned potential took the relaxation's first steps, and DFT finished it. No distortion of lower symmetry was looked for, except any that an order of spins or orbitals brings, so the crystal may be unstable against one.", "The hull is built from a list of measured and predicted phases of these elements, in the same method. Most of those were relaxed by a learned potential and then loosely by DFT, which in a few left the potential's cell as it was.", "In our tests the cohesive energies of 22 transition metals missed by 0.4 eV per atom on average, and a compound carries its elements' errors in proportion.", "The states at the Fermi level are averaged over about 0.1 eV.", "Our list of phases has no other structure of this formula, so none was compared."], "values": {"formation_energy_eV_per_atom": -1.138, "energy_above_hull_meV_per_atom": 29, "cohesive_energy_eV_per_atom": 6.6, "band_gap_eV": 0.0, "states_at_fermi_level_per_eV_per_atom": 0.52, "unenhanced_sommerfeld_coefficient_mJ_per_K2_per_mol_of_atoms": 1.22, "density_g_per_cm3": 6.78, "volume_Å3_per_atom": 16.5, "magnetic_order": "none", "dimensions_of_bonding": 3, "is_polar": false, "nearest_neighbours_Å": {"Zr–C": 2.38, "Zr–As": 2.75}, "neighbours": {"Zr": "3 C at 2.38 Å, 3 As at 2.75 Å and 10 Zr (3 at 3.23, 6 at 3.49 and 1 at 3.73 Å) [ZrC₃As₃ octahedron, angles 79 to 95°]", "C": "6 Zr at 2.38 Å", "As": "6 Zr at 2.75 Å"}, "lowest_mixture_of_other_formulas": [{"formula": "ZrAs", "space_group": "P6_3/mmc", "share_of_atoms": 0.5, "formation_energy_eV_per_atom": -1.332, "structure_is_from": "the Materials Project"}, {"formula": "ZrC", "space_group": "Fm-3m", "share_of_atoms": 0.5, "formation_energy_eV_per_atom": -1.003, "structure_is_from": "the Materials Project"}], "energy_above_that_mixture_meV_per_atom": 29}, "structure": {"cell": {"a": 3.492, "c": 12.504}, "sites": [["Zr", "4f", "1/3", "2/3", 0.6008], ["C", "2a", 0, 0, 0], ["As", "2c", "1/3", "2/3", 0.25]], "relaxed_in": "r²SCAN", "before_relaxation": {"source": "a calculated one, made by putting other elements into a structure from the Materials Project or the Crystallography Open Database and relaxing it with the learned potential PET-OMat", "space_group": "P6_3/mmc", "cell": {"a": 3.476, "c": 12.603}, "sites": [["Zr", "4f", "1/3", "2/3", 0.6], ["C", "2a", 0, 0, 0], ["As", "2c", "1/3", "2/3", 0.25]]}}, "notes_on_the_results": {"notes": ["Through its 3 C and 3 As, Zr shares a face with 1 Zr, edges with 9 Zr, and corners with 9 Zr (Zr–C/As–Zr 137 to 180°).", "The formation energy is relative to ω-Zr (lower in r²SCAN than its usual form), graphite and black As (not its usual form).", "The relaxed crystal is itself among the listed phases, one from OQMD.", "No lower state came from starting with parallel spins."]}, "run_times": {"relaxation_and_ground_state": ["r²SCAN single point, 5 runs (8 atoms): from 5 s (300 k-points, spin-polarised, light settings) to 11 s (300 k-points, light settings) on 4 vCPUs, summing to 38 s.", "r²SCAN relaxation (8 atoms, 363 k-points, 6 steps): 18 s on 4 vCPUs (Intel Xeon Platinum 8375C).", "r²SCAN single point with band energies (8 atoms, 484 k-points, bands at 180 k-points): 16 s on 4 vCPUs (Intel Xeon 6975P-C).", "Together these used 4.8 vCPU-minutes."]}}